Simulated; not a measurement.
{"formula": "K3Zn2NiF9", "space_group": "P-3m1", "property": "Bader charges", "method": {"name": "r²SCAN+U (U = 2.4 eV on Ni), with Bader's analysis of the density", "program": "our DFT code", "known_error": "In our tests on over 100 crystals, our DFT code's and VASP's mean charges of an element differed by 0.01 e in the median, and by about 0.3 e at most, in perchlorates, where our DFT code's match a calculation with all the electrons."}, "notes": ["A Bader charge is not an oxidation state: in a salt it's usually smaller, and in an alloy it also counts how the atoms share the space.", "Our own script averages the atoms' charges, and gives any maximum of the density on a bond between two like atoms of a non-metal or metalloid to those atoms.", "The remaining notes are on the crystal's structure and ground state.", "In our tests on five chlorides and bromides, the gap in r²SCAN with a U was up to 1.5 eV too narrow. We have tested no fluoride, whose gap may be several eV too narrow.", "r²SCAN+U can choose the wrong magnetic order, or give one to a crystal that really has none."], "values": {"mean_charges_e": {"K": 0.9, "Zn": 1.52, "Ni": 1.49, "F": -0.8}, "mean_basin_volumes_Å3": {"K": 17.4, "Zn": 8.3, "Ni": 8.6, "F": 13.3}}, "structure": {"cell": {"a": 5.705, "c": 6.988}, "sites": [["K", "1a", 0, 0, 0], ["K", "2d", "1/3", "2/3", 0.3343], ["Zn", "2d", "1/3", "2/3", 0.8325], ["Ni", "1b", 0, 0, 0.5], ["F", "3e", 0.5, 0, 0], ["F", "6i", 0.166, 0.834, 0.6656]], "relaxed_in": "r²SCAN+U (U = 2.4 eV on Ni)", "starting_structure": "a calculated one from the Alexandria database"}, "ground_state": {"method": "r²SCAN+U", "program": "our DFT code", "energy_above_hull_meV_per_atom": 2, "magnetic_order": "antiferromagnetic"}, "run_times": {"this_property": ["Our DFT code, r²SCAN+U single point with Bader charges (30 atoms, 144 k-points, spin-polarised): 2.2 min on 16 vCPUs (Intel Xeon)."]}}